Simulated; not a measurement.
{"step": "MoBr4* + SiI3* → MoBr3* + SiBrI3*", "face": "Mo₃Si(110)", "about": "Part of a network of reactions for the thermal atomic layer deposition of Mo3Si on itself. The slab was cut from the crystal at rev-vdW-DF2's lattice (a = 4.891 Å), and is 6.7 Å thick, with its lowest 44% of atoms held and Si outermost. In rev-vdW-DF2 it had the lowest surface energy of 15 endings of 5 low-index faces that aren't polar, each in its smallest cell, at chemical potentials midway between those of the film's equilibria with its two neighbouring solids. In rev-vdW-DF2's tests of this slab with Cl, CO and an adatom, a finer k-mesh than the energies' moved an energy of adsorption by up to 0.008 eV (0.5%), a wider cell (where the site was the same) by 0.005 eV (0.3%), and more held layers by 0.05 eV (3.1%), where the percentages are of those energies' mean size.", "method": "Plane-wave PAW DFT in our DFT code. rev-vdW-DF2 made the structures and vibrations, from starts that learned potentials proposed, and r²SCAN+rVV10, optB88-vdW and RPBE are single points on those structures. optB88-vdW is close kin to rev-vdW-DF2, so their agreement shows little, and RPBE has no dispersion, so it binds large fragments too weakly. A star marks what is adsorbed. Each fragment is alone in its cell on a clean face, where a film that grows is crowded and rough. Energies are electronic, with no zero-point energy unless they say so. The slab is Mo48Si24, with its lowest 32 atoms held, in a cell of 1.35 nm² by 25 Å, with a dipole correction. Its k-mesh is 2×2 shifted for structures and 3×3 shifted for energies, which are extrapolated from a Gaussian smearing of 0.2 eV. Each energy had a search for lower electronic states. rev-vdW-DF2's also tested for a magnet, and the other methods have spin only where it found one. Wavenumbers are with the slab held still, so by the reduced mass the stretch of a bond to one of its atoms is too low, by up to about half where that atom is much the lighter. Reactants and products are each at their lowest found, and apart, from runs that aren't among those timed here. For a metal complex that any cycle doses, a whole silane, H2, O2, O3 and N2O, that is only among the forms in which it lands from the gas. Atoms count as bonded within 1.22 times the sum of their covalent radii plus 0.1 Å, and hollows of different stacking aren't told apart.", "search": "The learned potential PET-MAD began 18 scans and 40 guesses with the bonds half made, and refined the lowest, which it also tried at 24 other places. Another learned potential climbed from 32 copies of the lowest tops. DFT tried 3 of the lowest paths, and a lower one may exist. Moves between sites and conformers are taken to be faster than the step. One calculator jumped between all these structures, which is the likely cause of any warning on its trajectory's energy.", "known_errors": ["Against 15 barriers of small molecules on Ru, Rh, Ir and NiAl, derived from measurements (three are those of functionals that match molecular beams, one of them RPBE), the mean absolute error was 0.41 eV (46% of the mean size) in rev-vdW-DF2, 0.50 (55%) in r²SCAN+rVV10, 0.35 (39%) in optB88-vdW and 0.16 (18%) in RPBE. On average rev-vdW-DF2 put the 7 from the gas 0.56 eV (77%) too low, the 5 splittings on the surface 0.29 eV (31%) too low and the 3 recombinations 0.28 eV (22%) too high. In rev-vdW-DF2, 29 differences between them of over 0.2 eV (0.87 on average) were 58% off, and 86% had the right sign. So rev-vdW-DF2 missed our pass mark (0.2 eV and 25%, with differences under 50% off and 85% right in sign). RPBE met it. Trends between faces are barely tested. No measured case had a halogen, a precursor or a large ligand, or was on Mo or a silicide.", "In all 26 whole reactions that were checked against tabulated enthalpies (of metal halides, carbonyls and RuO₄), all four methods put the way from the gaseous precursor to the film too far uphill, by a mean 1.6 to 1.9 eV a molecule (47% to 57% of the mean size). Their spread doesn't show this error, and how it's shared among the steps is unknown.", "A random 162 steps were searched again on PET-MAD alone, about three times as hard and from another seed. In rev-vdW-DF2 its top was over 0.1 eV lower (about 14% of a typical barrier) in 24, and that much higher in 11. Only 10 of the lower ones were converged saddles that lead to the products, and those were at most 0.5 eV lower.", "As a test of the program alone, VASP made r²SCAN+rVV10 single points on the same structures for 1099 steps of smaller fragments without spin. Its barriers differed from our DFT code's by a mean 0.004 eV (0.6% of their mean size), and by at most 0.03."], "outcome": "The top is a saddle that was converged on DFT's forces, with a negative curvature along its mode. DFT relaxations from its two sides gave the structures before and after it. Those could stop at 0.05 eV/Å, so either may be a shelf and no true minimum.", "top_above_the_reactants_eV": {"rev-vdW-DF2": 1.05, "r²SCAN+rVV10": 1.0, "optB88-vdW": 1.01, "RPBE": 1.12, "range": "0.12 eV, 11% of their mean size (0.05 eV without RPBE)"}, "reaction_energy_eV": {"rev-vdW-DF2": -0.2, "r²SCAN+rVV10": -0.22, "optB88-vdW": -0.14, "RPBE": -0.04, "range": "0.18 eV, 120% of their mean size (0.08 eV without RPBE)", "signs": "agree"}, "rates": {"about": "By transition-state theory, at kT/h over the highest in free energy of the top and the two sides, with no tunnelling, diffusion or count of equivalent paths. Where two fragments meet, a constant is per site, and is to be multiplied by both coverages. The adsorbate's atoms vibrate harmonically on a rigid slab, with imaginary modes and those under 50 cm⁻¹ raised to that, which understates the entropy of what is loosely bound.", "°C": [200, 300, 400], "forward": {"rev-vdW-DF2_zero_point_change_to_the_top_eV": 0.0, "rev-vdW-DF2_prefactor_over_the_top_at_300_°C_per_s": "4.1e+12", "log10_rate_constant_per_s": {"rev-vdW-DF2": [1.4, 3.4, 4.7], "r²SCAN+rVV10": [1.9, 3.8, 5.1], "optB88-vdW": [1.9, 3.8, 5.1], "RPBE": [0.7, 2.8, 4.3], "range": [1.2, 1.0, 0.8], "range_without_RPBE": [0.5, 0.4, 0.4]}}, "backward": {"rev-vdW-DF2_zero_point_change_to_the_top_eV": 0.0, "rev-vdW-DF2_prefactor_over_the_top_at_300_°C_per_s": "2.2e+12", "log10_rate_constant_per_s": {"rev-vdW-DF2": [-1.1, 1.3, 2.9], "r²SCAN+rVV10": [-0.7, 1.6, 3.2], "optB88-vdW": [0.1, 2.2, 3.7], "RPBE": [0.0, 2.2, 3.7], "range": [1.2, 0.9, 0.8], "range_without_RPBE": [1.2, 0.9, 0.8]}}}, "in_rev-vdW-DF2": {"apart": {"MoBr4*": "Mo to 3 Mo and 1 Si; Br to 1 Mo (×2); Br to 1 Si (×2)", "SiI3*": "Si to 1 Mo; I to 1 Mo (×2)", "MoBr3*": "Mo to 4 Mo and 2 Si; Br to 1 Mo (×2); Br to 1 Mo and 1 Si", "SiBrI3*": "Si to 1 Si; I to 1 Mo (×3)"}, "along_the_path": {"before": {"eV_against_the_top_on_the_structures_mesh": -0.06, "parting_Mo1–Br4_Å": 2.66, "forming_Br4–Si7_Å": 4.64, "bonded": "Mo to 2 Mo and 2 Si; Br to 1 Mo and 1 Si; Br to 1 Si; Br to 1 Mo; I to 1 Mo (×2); Si to 1 Si"}, "top": {"eV_against_the_top_on_the_structures_mesh": 0.0, "parting_Mo1–Br4_Å": 3.14, "forming_Br4–Si7_Å": 4.13, "bonded": "Mo to 2 Mo and 2 Si; Br to 1 Mo; Br to 1 Si; Br to 1 Mo and 1 Si; I to 1 Mo (×2); Si to 1 Si"}, "after": {"eV_against_the_top_on_the_structures_mesh": -0.42, "parting_Mo1–Br4_Å": 4.04, "forming_Br4–Si7_Å": 2.54, "bonded": "Mo to 2 Mo and 2 Si; Br to 1 Mo (×2); Br to 1 Mo and 1 Si; I to 1 Mo (×2); Si to 1 Si"}}, "at_the_top": {"bonds_to_the_slab_Å": {"Mo1–Si(s)": [2.46, 2.79], "Mo1–Mo(s)": [2.66, 2.68], "Br2–Mo(s)": [2.71], "Br4–Si(s)": [2.42], "Br5–Mo(s)": [2.77], "Br5–Si(s)": [2.85], "I6–Mo(s)": [2.99], "Si7–Si(s)": [2.39], "I9–Mo(s)": [2.93]}, "own_bonds_Å": {"Mo1–Br2": 2.57, "Mo1–Br3": 2.51, "Mo1–Br4": 3.14, "Mo1–Br5": 2.58, "I6–Si7": 2.59, "Si7–I8": 2.48, "Si7–I9": 2.57}, "bader_charge_e": -1.26, "bader_charges_e": {"Mo1": 0.81, "Br2": -0.43, "Br3": -0.48, "Br4": -0.55, "Br5": -0.42, "I6": -0.32, "Si7": 0.82, "I8": -0.37, "I9": -0.31}, "work_function_eV": {"clean": 4.7, "with_it": 5.09}, "d_band_centre_of_the_bonded_atoms_when_clean_eV": -0.28, "largest_move_of_a_slab_atom_Å": 0.16, "wavenumbers_cm-1": "35i 20 28 33 35 39 44 46 63 67 68 72 78 85 97 100 104 122 126 144 153 174 242 249 282 294 373", "structure_Å": "Mo1 0.00 0.00 1.67; Br2 0.10 -2.53 2.10; Br3 1.24 0.25 3.84; Br4 -3.06 -0.33 2.28; Br5 -0.51 2.50 2.02; I6 -4.42 4.30 2.52; Si7 -6.17 2.39 2.40; I8 -6.08 0.97 4.43; I9 -8.36 3.72 2.35; Mo(s) 0.19 -1.63 -0.45; Mo(s) -0.59 1.39 -0.52; Si(s) -2.16 -0.73 0.07; Si(s) 1.82 0.52 0.10; Si(s) -2.26 3.34 -0.07; Mo(s) -4.61 4.24 -0.46; Si(s) -6.12 1.99 0.04; Mo(s) -7.80 4.01 -0.51"}}, "run_times": ["a search for a fragment's poses with the learned potential PET-MAD (77 atoms): 1,375 s on 16 vCPUs (AMD EPYC).", "a search for a step's saddles with the learned potential PET-MAD (81 atoms): 1,937 s on 16 vCPUs (Intel Xeon).", "rev-vdW-DF2 search for a saddle and its ends in our DFT code, with the learned potential PET-MAD choosing the steps, 2 runs (81 atoms): 847 to 1,708 s each on 16 vCPUs (Intel Xeon).", "rev-vdW-DF2 relaxation of a slab in our DFT code (72 atoms): 31 s on 16 vCPUs (AMD EPYC).", "rev-vdW-DF2 single point on a slab in our DFT code, with a search for lower electronic states, 3 runs (72 to 81 atoms): 15 to 271 s each on 16 vCPUs (AMD EPYC).", "r²SCAN+rVV10 single point on a slab in our DFT code, with a search for lower electronic states, 2 runs (72 to 81 atoms): 108 to 142 s each on 16 vCPUs (AMD EPYC).", "optB88-vdW single point on a slab in our DFT code, with a search for lower electronic states, 2 runs (72 to 81 atoms): 43 to 51 s each on 16 vCPUs (AMD EPYC).", "RPBE single point on a slab in our DFT code, with a search for lower electronic states, 2 runs (72 to 81 atoms): 35 to 138 s each on 16 vCPUs (AMD EPYC, Intel Xeon).", "searches for saddles and their ends with a learned potential, and not DFT (81 atoms): 16 s on one shared H100.", "rev-vdW-DF2 force constants of an adsorbate by finite differences in our DFT code, 2 runs (81 atoms): 434 to 1,397 s each on 16 vCPUs (AMD EPYC, Intel Xeon)."]}